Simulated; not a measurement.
{"formula": "Ni3TeO6", "space_group": "P2_1/c", "property": "magnetic ground state among collinear orders", "method": {"name": "r²SCAN+U (U = 2.4 eV on Ni)", "program": "dft", "known_error": "On oxides and halides with a U in our tests, it told rightly whether a magnet has a net moment or is an antiferromagnet in 158 of 184, missed measured ordered moments by 0.3 μB on average, and gave an order to 10 of 11 that really have none. Its competing phases and elements may have used any of our builds. Put on one zero, their energies agreed within 0.13 meV per atom in nine of ten, but about one magnetic run in fifty ended in another state."}, "notes": ["The moments are spins alone, and a site's is that within a sphere whose radius is about 0.4 of its atom's shortest bond.", "A label such as Ni1 counts that element's sites, in the structure's order.", "The values with spin–orbit coupling rest on a further run, with no atom moved and the spins started along c. All the others leave it out.", "In our tests on oxides of divalent Mn or Ni, the gap in r²SCAN with a U was mostly too narrow, by up to 1.8 eV."], "caution": "Some of these results are doubtful; see the notes after them.", "values": {"magnetic_order": "antiferromagnetic", "kind_of_order_is_decided_in_this_method": true, "net_moment_μB_per_formula_unit": 0.0, "site_moments_μB": {"Ni1": [1.68, -1.68], "Ni2": [1.69, -1.69], "O1": [0.1, -0.1], "O2": [0.05, -0.05], "O3": [0.1, -0.1]}, "with_spin_orbit": {"sizes_of_spin_moments_μB": {"Ni": 1.68}}, "without_it_on_the_same_k_points": {"sizes_of_spin_moments_μB": {"Ni": 1.68}}, "list_of_orders": [{"order": "the ground state's order (spins opposed in none of the Ni1–Ni2 pairs at 2.85 Å, all at 3.39 Å, none at 3.47 Å, none of the Ni2–Ni2 pairs at 3.76 Å, none of the Ni1–Ni1 pairs at 5.23 Å and all at 5.28 Å)", "energy_meV_per_magnetic_atom": -3.9}, {"order": "spins opposed in none of the Ni1–Ni2 pairs at 2.85 Å, none at 3.39 Å, all at 3.47 Å, all of the Ni2–Ni2 pairs at 3.76 Å, none of the Ni1–Ni1 pairs at 5.23 Å and none at 5.28 Å", "energy_meV_per_magnetic_atom": -3.1}, {"order": "spins opposed in half of the Ni1–Ni2 pairs at 2.85 Å, half at 3.39 Å, half at 3.47 Å, all of the Ni2–Ni2 pairs at 3.76 Å, none of the Ni1–Ni1 pairs at 5.23 Å and none at 5.28 Å", "energy_meV_per_magnetic_atom": -2.1}, {"order": "spins opposed in all of the Ni1–Ni2 pairs at 2.85 Å, all at 3.39 Å, none at 3.47 Å, all of the Ni2–Ni2 pairs at 3.76 Å, none of the Ni1–Ni1 pairs at 5.23 Å and none at 5.28 Å", "energy_meV_per_magnetic_atom": 0.0}, {"order": "parallel spins", "energy_meV_per_magnetic_atom": 0}]}, "structure": {"cell": {"a": 5.152, "b": 5.235, "c": 9.172, "beta": 123.27}, "sites": [["Ni", "2a", 0, 0, 0], ["Ni", "4e", 0.2041, 0.0472, 0.7068], ["Te", "2d", 0.5, 0, 0.5], ["O", "4e", 0.1437, 0.1783, 0.4648], ["O", "4e", 0.2203, 0.7082, 0.3969], ["O", "4e", 0.4068, 0.0984, 0.2734]], "relaxed_in": "r²SCAN+U (U = 2.4 eV on Ni)", "starting_structure": "a calculated one from the Open Quantum Materials Database"}, "ground_state": {"method": "r²SCAN+U", "program": "dft", "energy_above_hull_meV_per_atom": 66}, "notes_on_the_results": {"notes": ["By their coarse meshes of k-points, the list's energies can be several meV off.", "The crystal lies 66 meV per atom above another structure of this formula, a measured one (COD 2211031) in space group R3.", "Spins are parallel out to 3.27 Å, and opposed in all of the Ni1–Ni2 pairs at 3.39 Å and in none at 3.47 Å.", "This is the lowest state found from 20 collinear starts. The list's distances and energies, per Ni, are from rougher runs with fewer k-points, on the structure relaxed from parallel spins. With the full k-points, and relaxed only where that promised a gain, this state lies 3.9 meV per Ni below parallel spins. Relaxing this order promised next to no gain, so its structure is the one to which the parallel start relaxed. The list leaves out further states, from −2.0 up."]}}